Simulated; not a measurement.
{"formula": "Cu14AuGe", "space_group": "Amm2", "property": "relaxed structure and formation energy", "method": {"name": "r²SCAN", "program": "dft", "known_error": "On alloys and other crystals with few anions or none in our tests, it missed measured formation enthalpies by 0.05 eV per atom and volumes by 1.5% on average. Its competing phases and elements may have used any of our builds. Put on one zero, their energies agreed within 0.13 meV per atom in nine of ten, but about one magnetic run in fifty ended in another state."}, "notes": ["A learned potential took the relaxation's first steps, and DFT finished it. No distortion of lower symmetry was looked for, except any that an order of spins or orbitals brings, so the crystal may be unstable against one.", "The values with spin–orbit coupling rest on a further run, with no atom moved. All the others leave it out.", "The hull is built from a list of measured and predicted phases of these elements, in the same method. Most of those were relaxed by a learned potential and then loosely by DFT, which in a few left the potential's cell as it was.", "In our tests the cohesive energies of 22 transition metals missed by 0.4 eV per atom on average, and a compound carries its elements' errors in proportion.", "The states at the Fermi level are averaged over about 0.1 eV.", "A label such as Cu1 counts that element's sites, in the structure's order.", "The formation energy is relative to fcc Cu, fcc Au and diamond Ge.", "Our list of phases has no other structure of this formula, so none was compared."], "structure": {"cell": {"a": 8.414, "b": 5.195, "c": 8.883}, "sites": [["Cu", "2a", 0, 0, 0], ["Cu", "2a", 0, 0, 0.4994], ["Cu", "4c", 0.24, 0, 0.6659], ["Cu", "4c", 0.2467, 0, 0.1664], ["Cu", "4d", 0, 0.2477, 0.2488], ["Cu", "4e", 0.5, 0.2484, 0.5845], ["Cu", "8f", 0.2401, 0.247, 0.4195], ["Au", "2b", 0.5, 0, 0.8353], ["Ge", "2b", 0.5, 0, 0.3334]], "relaxed_in": "r²SCAN", "before_relaxation": {"source": "a calculated one from the Alexandria database", "space_group": "Amm2", "cell": {"a": 8.54, "b": 5.253, "c": 9.023}, "sites": [["Cu", "2a", 0, 0, 0], ["Cu", "2a", 0, 0, 0.4994], ["Cu", "4c", 0.2396, 0, 0.6651], ["Cu", "4c", 0.2457, 0, 0.1659], ["Cu", "4d", 0, 0.2478, 0.2488], ["Cu", "4e", 0.5, 0.2487, 0.583], ["Cu", "8f", 0.2393, 0.2473, 0.4191], ["Au", "2b", 0.5, 0, 0.8338], ["Ge", "2b", 0.5, 0, 0.3316]]}}, "values": {"formation_energy_eV_per_atom": 0.027, "energy_above_hull_meV_per_atom": 38, "cohesive_energy_eV_per_atom": 3.84, "band_gap_eV": 0.0, "states_at_fermi_level_per_eV_per_atom": 0.33, "unenhanced_sommerfeld_coefficient_mJ_per_K2_per_mol_of_atoms": 0.78, "density_g_per_cm3": 9.91, "volume_Å3_per_atom": 12.13, "magnetic_order": "none", "formation_energy_with_spin_orbit_eV_per_atom": 0.024, "band_gap_with_spin_orbit_eV": 0.0, "states_at_fermi_level_with_spin_orbit_per_eV_per_atom": 0.33, "dimensions_of_bonding": 3, "is_polar": true, "nearest_neighbours_Å": {"Cu–Cu": 2.5, "Cu–Au": 2.57, "Cu–Ge": 2.57}, "neighbours": {"Cu1, Cu2 and Cu5": "12 Cu at 2.50 to 2.62 Å [anticuboctahedron]", "Cu3": "11 Cu at 2.50 to 2.64 Å and 1 Au at 2.66 Å [cuboctahedron]", "Cu4": "11 Cu at 2.55 to 2.60 Å and 1 Ge at 2.60 Å [cuboctahedron]", "Cu6": "2 Ge at 2.57 and 2.58 Å, 2 Au at 2.57 Å and 8 Cu at 2.58 to 2.64 Å [anticuboctahedron]", "Cu7": "10 Cu at 2.50 to 2.63 Å, 1 Ge at 2.65 Å and 1 Au at 2.66 Å [cuboctahedron]", "Au": "10 Cu (4 at 2.57 and 6 at 2.66 Å) and 2 Ge at 2.60 Å [anticuboctahedron]", "Ge": "10 Cu at 2.57 to 2.65 Å and 2 Au at 2.60 Å [anticuboctahedron]"}, "lowest_mixture_of_other_formulas": [{"formula": "Cu", "share_of_atoms": 0.688}, {"formula": "Cu3Au", "space_group": "Pm-3m", "share_of_atoms": 0.25, "formation_energy_eV_per_atom": -0.041, "structure_is_from": "the Materials Project"}, {"formula": "Ge", "share_of_atoms": 0.062}], "energy_above_that_mixture_meV_per_atom": 38}, "notes_on_the_results": {"notes": ["No lower state came from starting with parallel spins."]}, "run_times": {"relaxation_and_ground_state": ["The learned potential PET-MAD, first guess at the structure, which DFT may not use (16 atoms): 17 s on 4 vCPUs (Intel Xeon).", "r²SCAN single point, 2 runs (16 atoms): 40 s (180 k-points, light settings) and 43 s (48 k-points, spin-polarised) on 4 vCPUs (Intel Xeon).", "r²SCAN single point, 3 runs (16 atoms): from 21 s (180 k-points, spin-polarised, light settings) to 51 s (1,080 k-points) on 16 vCPUs (Intel Xeon), summing to 1.8 min.", "r²SCAN relaxation, 2 runs (16 atoms): 25 s (180 k-points, 5 steps) and 2.3 min (1,080 k-points, 4 steps) on 16 vCPUs (Intel Xeon).", "r²SCAN single point with band energies (16 atoms, 256 k-points, bands at 193 k-points): 68 s on 16 vCPUs (Intel Xeon).", "r²SCAN single point with density of states (16 atoms, 108 k-points, 864-point k-mesh for the density of states): 28 s on 16 vCPUs (Intel Xeon).", "r²SCAN+SOC single point with density of states (16 atoms, 108 k-points, 864-point k-mesh for the density of states): 2.3 min on 16 vCPUs (Intel Xeon).", "Together these used 2.3 vCPU-hours."]}}